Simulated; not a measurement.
{"formula": "Li2Pt3Sb2", "space_group": "R3m", "property": "optical response and colour of a metal", "method": {"name": "r²SCAN", "program": "dft", "known_error": "In our tests on 21 metals, its reflectance near 633 nm missed the measured one by 4 percentage points in the median, but by 19 to 28 in copper, TiN and AuAl₂, and in an earlier test by 38 in VN."}, "notes": ["The spectrum is that of independent particles, without local fields or spin–orbit coupling. The free electrons' damping isn't calculated, but taken as 0.1 eV. The transitions between bands are smeared by 0.1 eV, and their lifetimes, which would smooth peaks and dips, are left out.", "A reflectance is a flat surface's at normal incidence, and the colour is that of its mirror reflection in daylight. They and ε are means over polarisations. The film is free-standing and has that mean ε, and the sunlight is AM1.5G. The sphere is far smaller than the wavelength, and a value for a range is a mean over photon energy.", "The lowest plasmon is taken as the first energy at which ε₁ rises through zero with an ε₂ under 2, or under 5 if that zero is sharp. The strongest peak of energy loss can lie far higher. Over 8 eV ε₁ often grazes zero, so the plasmon can be many eV wide, and another zero could have counted. Its energy hasn't been tested against measurement."], "structure": {"cell": {"a": 4.415, "c": 21.539}, "sites": [["Li", "3a", 0, 0, 0], ["Li", "3a", 0, 0, 0.4864], ["Pt", "3a", 0, 0, 0.123], ["Pt", "3a", 0, 0, 0.6179], ["Pt", "3a", 0, 0, 0.8684], ["Sb", "3a", 0, 0, 0.2493], ["Sb", "3a", 0, 0, 0.7417]], "relaxed_in": "r²SCAN", "starting_structure": "a calculated one from the Open Quantum Materials Database"}, "values": {"unscreened_plasma_energy_of_free_electrons_eV": 4.76, "least_unscreened_plasma_energy_over_polarisations_eV": 4.23, "polarisation_of_plasmon_and_onset": "across c", "lowest_plasmon_eV": 15.64, "interband_onset_eV": null, "reflectance_percent": {"450 nm": 40, "550 nm": 50, "633 nm": 65, "650 nm": 65}, "permittivity_at_633_nm": {"ε1": -9.2, "ε2": 13}, "interband_ε2": {"0.5 eV": 71, "0.75 eV": 51, "1 eV": 32, "1.25 eV": 25, "1.5 eV": 22, "2 eV": 11, "3 eV": 9.5, "5 eV": 5.8}, "plasmonic_quality_−ε1/ε2_at_633_nm": 0.73, "colour_CIELAB": {"L*": 77, "a*": 9, "b*": 13, "C*": 16}, "sunlight_absorbed_by_an_opaque_piece_percent": 38, "daylight_through_a_10_nm_film_percent": 41, "width_of_hyperbolic_range_eV": 0.0, "absorption_of_a_small_sphere_in_water_um2_per_um3": {"400 to 700 nm": 24, "700 to 1350 nm": 5.2}, "mean_interband_ε2_from_800_to_2500_nm": 37}, "ground_state": {"method": "r²SCAN", "program": "dft", "energy_above_hull_meV_per_atom": 57, "magnetic_order": "none"}, "notes_on_the_results": {"notes": ["The free electrons' plasma energy is 4.76 eV (5.0 across c and 4.2 along c). The plasmon is given for light polarised across c, where the crystal conducts best. That polarisation's ε₁ first rises through zero at 2.48 eV, but with an ε₂ of 8.4 that is too damped to count as a plasmon. The lowest zero that is sharp, or has little loss, is the plasmon at 15.64 eV.", "For light polarised across c, the ε₂ of the transitions between bands is already over 1 at 0.3 eV, the lowest energy that is looked at, so no onset is given. A clear window, in which it stays under 1 just above the plasmon, is looked for only where the plasmon lies under 5 eV.", "The absorption of a small sphere of it in water has no strong, clear peak between 0.5 and 5 eV, but rises to 67 μm² per μm³ by 5 eV. The sphere's plasmon needs ε₁ near −3.5 and a small ε₂.", "From 2.48 eV to 3.17 eV, ε₁ is negative for one polarisation and positive for another, and that is the widest of several such stretches. But to count as hyperbolic it has to be larger in size than ε₂ in both, and no such range is 0.05 eV wide. Within that stretch it comes nearest at 2.69 eV, where ε is 0.95 + 9.0i across c and −0.94 + 9.0i along c."]}, "run_times": {"this_property": ["r²SCAN single point with independent-particle optics (7 atoms, 500 k-points, 98 bands, k·p interpolation between the k-points): 77 s on 4 vCPUs (Intel Xeon)."]}}